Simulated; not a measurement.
{"formula": "CaSn2Te4", "space_group": "Cmcm", "property": "band gap", "method": {"name": "HSE06, without phonons or spin–orbit coupling, but for the values that name the coupling", "program": "dft", "known_error": "In our tests HSE06 closed several narrow gaps, of up to 0.3 eV, and an optical one of 0.75 eV. A zero can also be false where the real crystal has a lower symmetry."}, "notes": ["The calculation keeps the crystal's symmetry, so it could miss a gap that needs orbitals or charges to order, or atoms to pair."], "caution": "The crystal's structure or ground state is in some doubt; see the notes after the results.", "structure": {"cell": {"a": 4.443, "b": 14.592, "c": 13.869}, "sites": [["Ca", "4c", 0, 0.0938, 0.25], ["Sn", "8f", 0, 0.3627, 0.062], ["Te", "4a", 0, 0, 0], ["Te", "4c", 0, 0.4471, 0.25], ["Te", "8f", 0, 0.2751, 0.6417]], "relaxed_in": "r²SCAN+rVV10", "starting_structure": "a calculated one from the Alexandria database"}, "values": {"band_gap_eV": 0.0, "band_gap_with_spin_orbit_eV": 0.0}, "ground_state": {"method": "r²SCAN+rVV10", "program": "dft", "energy_above_hull_meV_per_atom": 84, "band_gap_eV": 0.0, "band_gap_with_spin_orbit_eV": 0.0, "magnetic_order": "none"}, "notes_on_the_results": {"notes": ["The valence and conduction bands overlap, by at least 0.06 eV.", "When HSE06 is made self-consistent with spin–orbit coupling, any gap is still under 0.05 eV.", "The remaining notes are on the crystal's structure and ground state.", "The ground state's bands, in r²SCAN+rVV10, touch or overlap only slightly, and that functional can close a real gap."]}, "run_times": {"this_property": ["HSE06 single point with band energies (14 atoms, 48 k-points, bands at 5 k-points): 56 s on 32 vCPUs (Intel Xeon).", "HSE06+SOC single point with band energies (14 atoms, 48 k-points, bands at 2 k-points): 14 min on 16 vCPUs (Intel Xeon).", "Together these used 4.3 vCPU-hours."]}}